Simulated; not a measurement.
{"formula": "InPO4", "space_group": "Cmcm", "property": "point defect", "of": {"defect": "In vacancy"}, "method": {"name": "r²SCAN supercell at one k-point, searched from several starting structures in PBEsol, corrected for its size, and set against HSE06's band edges", "program": "VASP 6.6.1, with our DFT code for the band edges and the permittivity, and pydefect 0.10.1 for the correction", "known_error": "This sort of defect wasn't checked systematically, but donors' levels deeper than 0.1 eV were 0.4 eV from measured ones on average, and anion vacancies' 0.6 eV, and localised holes were up to 0.8 eV too deep; formation energies were 0.5 eV off for Schottky and Frenkel pairs, nearly all in halides, and a like calculation of neutral oxygen vacancies was 0.8 eV off."}, "notes": ["Charges from +1 to −3 were calculated, in a supercell of 96 atoms whose images lie 10.7 Å apart. There, at one mean-value k-point, away from Γ, VASP relaxed 35 defect structures with PBEsol, and then, with r²SCAN, the best at each charge that the defect held. A relaxation stops, often at its first step in the second functional, once it is predicted to gain under 4 meV more in the first or 8 meV in the second, and that gain is counted. One that runs out of steps may have up to 50 meV left. The size correction (after Kumagai and Oba) uses a static permittivity of 6.1 to 11.8 by axis.", "At a charge of −1 or above, the vacancy's holes can bond the anions around it in many ways. So further starting structures brought those anions together, or moved one towards the empty site. The most promising new structures, if any, were also relaxed in r²SCAN, and count where it finds them clearly lower. A still lower one isn't ruled out.", "The remaining notes are on the crystal's structure and ground state.", "The gap in r²SCAN is typically 20 to 30% too narrow, by our tests."], "caution": "Some of these results are doubtful; see the notes after them.", "structure": {"cell": {"a": 5.334, "b": 8.029, "c": 6.813}, "sites": [["In", "4a", 0, 0, 0], ["P", "4c", 0, 0.3528, 0.25], ["O", "8f", 0, 0.2537, 0.0609], ["O", "8g", 0.239, 0.4666, 0.25]], "relaxed_in": "r²SCAN", "starting_structure": "a measured one from the Crystallography Open Database"}, "values": {"host_band_gap_eV": 4.46, "stable_charges": [0, -1, -2, -3], "further_charges_may_be_stable": true, "transition_levels": [{"charges": "0/-1", "above_valence_band_eV": null, "below_conduction_band_eV": null}, {"charges": "-1/-2", "above_valence_band_eV": null, "below_conduction_band_eV": null}, {"charges": "-2/-3", "above_valence_band_eV": 2.96, "below_conduction_band_eV": 1.5, "kind": "hole localised at the defect"}], "formation_energy_with_fermi_level_at_valence_band_top_eV": {"+1": 6.7, "0": null, "-1": 7.16, "-2": 8.37, "-3": 11.33}, "formation_energy_with_fermi_level_in_mid_gap_eV": 3.91, "growth_for_these_energies": {"favours_the_defect": "most", "chemical_potentials_from_elements_at_0_K_eV": {"In": -3.88}, "in_equilibrium_with": ["O₂ gas at 1000 K and 1 bar", "solid InP₃O₉ from the Materials Project"]}, "opposite_growth": {"chemical_potentials_from_elements_at_0_K_eV": {"In": -0.14}, "in_equilibrium_with": ["solid In₃(PO₄)₂ from the Materials Project"], "adds_to_formation_energy_eV": 3.74}, "unpaired_electrons": {"-1": 2, "-2": 1, "-3": 0}, "capture_of_a_carrier": {"charge_before": -2, "captures": "electron", "zero_phonon_line_eV": 1.5, "relaxation_energy_eV": 1.5, "mean_phonon_energy_meV": 98, "huang_rhys_factor": 15.3, "classical_barrier_to_nonradiative_capture_eV": 0.0, "emission_peak_if_radiative_eV": null, "emission_width_at_300_K_eV": null}}, "ground_state": {"method": "r²SCAN", "program": "our DFT code", "energy_above_hull_meV_per_atom": 0, "magnetic_order": "none"}, "notes_on_the_results": {"notes": ["Aligned by the mean electrostatic potential, HSE06's valence-band top lies 0.84 eV below r²SCAN's, and its conduction-band bottom 0.30 eV above r²SCAN's, whose gap is 3.32 eV with the supercell's settings. Unless it is said below, a deep level stays put while those edges move, so its depth changes by that edge's shift.", "The level (0/−1) isn't given: a further hole may well be held like the one before it, but this method can't show how deeply. Whatever that state's energy, the charges +1 and −1 cross 0.23 eV above the valence-band top and 4.23 eV below the conduction-band bottom, so the acceptor level is at least that deep. The level (−1/−2) isn't settled, since if the localised hole comes out too deep, it comes out too near the valence band. The crossing (−1/−3) doesn't depend on that, and lies 2.08 eV above the valence-band top. At the level (−2/−3) the hole is localised on a single O (one with 1 P neighbour). Its energy is taken from the orbital that it empties, in the distorted cell with that orbital filled, since r²SCAN would spread it out, and moves with the valence-band top from r²SCAN to HSE06.", "At a charge of −3, its 6 nearest O (at first 2.08 to 2.22 Å away) move about 0.2 Å outwards. At a charge of −1, with two unpaired electrons and 62% of the atoms' spin on two O, its 6 nearest O (at first 2.08 to 2.22 Å away) move about 0.15 Å outwards. At a charge of +1, with two unpaired electrons and 61% of the atoms' spin on two O, one O atom nearby moves 1.0 Å, and then has 1 O at 1.49 Å and 1 P at 1.65 Å, while 3 other O atoms move 0.6 to 1.0 Å. At a charge of −2 the defect has the localised hole. 81% of its orbital is on one O. The O's bond to P, of 1.47 Å, lengthens by 0.10 Å.", "At a charge of −2 the defect can capture an electron from the conduction-band bottom, which frees 1.50 eV. The atoms then move, by 3.1 amu^½ Å in mass-weighted distance, and give 1.50 eV to phonons, which is more than that, so it gives off no light. Of that relaxation, 0.47 eV is the correction for the cell's size, mostly for the ions' polarisation beyond it. The motion and its forces are only those within the cell. By the forces that set off that motion, the phonons' mean energy is 98 meV, and so the Huang–Rhys factor is 15. The two states' parabolas cross 0.00 eV up, which is the classical barrier to capture without light. Any error in HSE06's gap passes into these energies. Stiff modes rule the phonons' mean energy, so the Huang–Rhys factor is a lower bound. In our tests in GaN, this method's emission peaks were 0.15 to 0.9 eV too low.", "These further numbers aren't settled. A state at a charge of 0 isn't counted, since this method can't put a further, loosely held hole on the same footing as the trapped first one. If it is counted, then by r²SCAN's own states, at +1, 0, −1, −2 and −3, without the trapped one, (0/−1) lies 0.71 eV inside the valence band.", "By this method a hole also traps itself in the perfect crystal, by 0.65 eV, so no more than the rest of its depth binds it to the defect. Whether a charge more positive than 0 is stable isn't known, since that turns on an energy that this method can't give.", "These numbers aren't settled, and are only for information. With the Fermi level at the valence-band top, the formation energy came out at 6.91 eV or less at a charge of 0. A bound isn't a run's energy, but that of the next charge with a weakly bound carrier added. Counted from the valence-band top, the runs put the level (−1/−2) at 1.21 eV.", "O₂ is taken as no richer than at 1000 K and 1 bar, and all else is at 0 K. With the Fermi level less than 0.68 eV below the conduction-band bottom its energy is below zero, so it would form until it had pushed the Fermi level back.", "The size correction reaches 2.7 eV, so the energy at a charge of −3 is less sure. Each charge's spin was chosen at a k-point that splits degenerate levels, and in PBEsol unless another came close there, so a higher one may be the true one. Only the nearest neighbours are listed, so longer bonds may be left out. HSE06 often makes so wide a gap too narrow, by a few tenths of an eV or, in the widest, by over 2 eV, so levels may lie further from one edge or both than is given, and one just inside the true gap may be missed. The edges' error also passes into the formation energies of charged states, and of those with a shallow or localised carrier."]}, "run_times": {"this_property": ["Our DFT code, r²SCAN single point (12 atoms, 60 k-points): 4 s on 4 vCPUs (AMD EPYC).", "Our DFT code, HSE06 single point with band energies (12 atoms, 48 k-points, bands at 1 k-point): 19 s on 16 vCPUs (AMD EPYC).", "Our DFT code, r²SCAN single point with band energies (12 atoms, 180 k-points, bands at 4 k-points): 6 s on 4 vCPUs (AMD EPYC).", "Our DFT code, r²SCAN DFPT Γ-point phonons, permittivity and Born charges with their ground state (12 atoms, 60 k-points, further k-points of its own for the field's response): 15 s on 16 vCPUs (AMD EPYC).", "pydefect, finite-size charge corrections, 44 runs: 2 to 8 s each on 4 vCPUs, summing to 2.1 min.", "Its runs, timed or not, include those on the perfect crystal, and any on an element, but not those behind its hull of competing phases."]}}